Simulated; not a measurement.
{"material": "amorphous As₂₉Ge₂₈Se₄₃", "family": "infrared chalcogenide glasses", "design": {"base": "Se", "second": "Ge", "second_percent": 28, "third": "As", "third_percent": 29, "fourth": null, "fourth_percent": 0}, "nominal_atomic_percent": {"As": 29.0, "Ge": 28.0, "Se": 43.0}, "method": "One cell of this glass, which learned potentials quenched from the melt and DFT then relaxed. One cell's values scatter about the glass's. The melts were cooled under a load, which was chosen to bring six trial glasses near their measured densities. So fast a quench leaves more disorder than a real glass has, and the composition may really crystallise or unmix. VASP then calculated the cells in r²SCAN+rVV10 at one k-point, without spin. A cell counts as relaxed if no force is over 0.15 eV/Å. A learned potential proposes how the ions follow a strain or a field, and directions in which it slides are pinned. That can leave one cell's modulus a fifth too high. The moduli are Voigt's averages, an upper bound. Neighbours are counted within 0.4 Å of the sum of their covalent radii but not across four-membered rings, and their means are over the atoms. The mean bond length averages each kind of bond's median. The formation energy is from the elements' crystals and molecules, whose runs had their own cutoff and k-meshes, with no correction. The electrons' responses are plain r²SCAN's. The spectrum is of independent electrons on a finer mesh, with the empty bands raised by HSE06's shift. Tauc's line is fitted where α is 100,000 to 400,000 per cm. The index is at 1550 nm, from that spectrum alone. The index leaves out the defects' absorption, below the Tauc gap or under 0.25 eV in r²SCAN. A nearly gapless cell's index can be a fifth from the others'.", "check_against_measurements": {"summary": "Against measurements on chalcogenide films and glasses, this method's mean error, and its root-mean-square error in a change, were: density 3% low and 4% (32 cases, and 1 with no value); Young's modulus 14% low and 20% (32 cases); index 7% high and 11% (18 cases); dielectric constant κ 4% high and 24% (8 cases, and 2 with no value); Tauc gap 22% low and 29% (27 cases). Over amorphous materials of all sorts, they were 1% high and 2% for 50 bond lengths, and 1% high and 13% for 53 coordination numbers. Between like materials the Tauc gap did no better than predicting no change. There were too few cases to judge dielectric constant κ. No formation energy or thermal conductivity was compared.", "properties": {"density": {"bar": "met", "least_change_taken_as_resolved": "10%"}, "Young's modulus": {"bar": "missed, with an error in a change of 20%, against a bar of 13% and 44% for predicting no change", "least_change_taken_as_resolved": "22%"}, "refractive index": {"bar": "missed, with an error in a change of 11%, against a bar of 3.5% and 22% for predicting no change", "least_change_taken_as_resolved": "13%"}, "mean bond length": {"bar": "missed, with an error in a change of 2.7% among films, against a bar of 2% and 22% for predicting no change", "least_change_taken_as_resolved": "4%"}, "mean coordination number": {"bar": "missed, with an error in a change of 13% (15% among films), against a bar of 10% and 69% for predicting no change", "least_change_taken_as_resolved": "17%"}}, "failed": {"Tauc gap, between like materials": "an error in a change of 29%, against a bar of 9% and 24% for predicting no change"}}, "atoms_in_the_cell": {"As": 30, "Ge": 29, "Se": 44}, "density_g_per_cm3": 4.561, "youngs_modulus_gpa": 24.235, "mean_coordination": 2.893, "mean_bond_length_angstrom": 2.437, "formation_energy_ev_per_atom": -0.082, "static_dielectric_constant": 13.531, "refractive_index": 3.182, "tauc_gap_ev": 0.871, "bulk_modulus_gpa": 21.2, "shear_modulus_gpa": 9.254, "electronic_dielectric_constant": 9.421, "hse06_gap_between_levels_at_gamma_ev": 1.081, "failures": [], "structure_from_the_learned_potential": {"cubic_cell_side_angstrom": 14.133, "positions_angstrom": {"As": [[8.878, 5.565, 8.68], [11.828, 3.089, 9.03], [5.543, 13.417, 12.045], [7.885, 9.344, 8.73], [11.949, 2.832, 0.706], [7.817, 3.437, 9.279], [10.648, 4.413, 5.115], [9.316, 8.487, 14.127], [14.053, 2.258, 9.701], [7.909, 10.413, 0.76], [10.69, 3.653, 11.202], [4.269, 11.248, 5.276], [4.246, 9.708, 14.055], [10.492, 0.977, 9.083], [3.2, 11.741, 1.05], [1.104, 4.406, 9.881], [13.874, 10.557, 1.293], [8.959, 2.83, 4.186], [12.589, 4.068, 12.761], [11.492, 6.106, 13.706], [10.696, 1.074, 3.763], [14.119, 10.913, 12.943], [7.101, 7.09, 9.491], [9.037, 2.191, 7.536], [10.637, 5.979, 10.391], [10.43, 13.248, 1.304], [14.056, 1.54, 0.608], [3.12, 3.139, 9.387], [9.355, 11.938, 13.595], [12.084, 9.987, 13.867]], "Ge": [[13.093, 7.87, 13.087], [10.773, 0.914, 13.798], [1.729, 8.404, 11.688], [7.307, 0.463, 7.279], [1.836, 2.974, 1.048], [7.554, 13.621, 13.605], [1.9, 4.287, 3.216], [5.51, 12.12, 9.732], [3.547, 5.72, 13.255], [11.308, 14.025, 7.055], [8.656, 7.087, 11.413], [9.251, 8.134, 5.514], [3.742, 2.508, 11.788], [11.255, 9.66, 5.625], [6.125, 3.773, 7.546], [13.706, 13.294, 13.126], [3.474, 13.629, 13.6], [12.877, 12.212, 7.507], [3.095, 5.959, 6.534], [12.904, 12.805, 1.284], [8.983, 5.782, 6.233], [3.927, 6.446, 1.463], [0.874, 10.005, 5.674], [0.891, 3.447, 6.214], [5.974, 3.085, 0.736], [9.824, 13.369, 5.191], [1.95, 11.299, 9.088], [5.025, 12.552, 2.468], [10.172, 5.671, 3.028]], "Se": [[3.601, 12.933, 8.473], [3.149, 3.661, 5.337], [6.048, 10.801, 3.693], [9.617, 9.211, 11.803], [0.271, 12.269, 5.682], [13.857, 3.979, 4.218], [11.568, 10.251, 7.884], [7.46, 13.441, 5.236], [5.091, 8.468, 1.809], [12.222, 6.211, 1.867], [2.795, 10.512, 11.171], [0.626, 1.461, 7.529], [3.751, 1.505, 1.017], [1.234, 7.963, 13.969], [8.943, 3.906, 1.967], [12.319, 1.405, 5.544], [10.654, 11.41, 4.072], [5.244, 1.629, 7.008], [5.628, 9.735, 9.484], [13.731, 7.905, 10.749], [13.266, 8.593, 4.825], [5.379, 4.301, 12.642], [7.627, 12.916, 8.97], [7.703, 6.738, 13.551], [3.585, 6.985, 11.263], [3.845, 13.449, 4.345], [2.659, 9.784, 4.149], [14.073, 12.488, 9.55], [8.752, 7.621, 3.225], [1.663, 9.294, 7.834], [1.965, 6.608, 2.836], [6.687, 5.245, 5.738], [8.608, 1.544, 12.986], [11.957, 0.087, 11.843], [6.332, 10.366, 13.078], [1.698, 14.05, 12.098], [5.773, 1.322, 10.918], [4.352, 5.082, 8.594], [7.376, 9.314, 6.354], [14.027, 0.287, 2.63], [6.743, 14.07, 1.718], [0.765, 5.423, 7.623], [5.103, 4.67, 2.456], [1.584, 4.363, 13.255]]}}, "structure_relaxed_by_dft": {"cubic_cell_side_angstrom": 14.178, "positions_angstrom": {"As": [[9.181, 5.559, 8.593], [11.857, 3.121, 9.089], [5.519, 13.456, 12.185], [7.898, 9.311, 8.614], [12.011, 2.856, 0.778], [7.877, 3.565, 9.154], [10.543, 4.344, 5.22], [9.403, 8.672, 14.086], [14.032, 2.231, 9.879], [7.888, 10.523, 0.74], [10.722, 3.72, 11.247], [4.359, 11.192, 5.324], [4.203, 9.946, 14.089], [10.498, 1.021, 9.138], [3.286, 11.973, 1.094], [1.123, 4.402, 9.943], [13.69, 10.552, 1.368], [8.96, 2.715, 4.217], [12.647, 3.978, 12.815], [11.577, 6.122, 13.465], [10.767, 1.0, 3.806], [0.289, 11.074, 13.247], [7.313, 6.977, 9.399], [9.051, 2.158, 7.503], [10.978, 6.161, 11.011], [10.311, 13.389, 1.382], [14.088, 1.463, 0.697], [3.099, 3.075, 9.354], [9.263, 12.145, 13.656], [12.248, 10.127, 13.6]], "Ge": [[13.224, 7.908, 13.02], [10.757, 0.988, 13.903], [1.842, 8.482, 11.651], [7.331, 0.414, 7.358], [1.835, 2.968, 1.141], [7.454, 13.835, 13.762], [1.653, 4.382, 3.216], [5.305, 12.083, 9.675], [3.545, 5.753, 13.299], [11.394, 14.031, 7.157], [8.738, 7.146, 11.408], [9.324, 8.042, 5.409], [3.816, 2.502, 11.803], [11.316, 9.58, 5.639], [6.13, 3.803, 7.454], [13.765, 13.444, 13.294], [3.57, 13.896, 13.711], [12.913, 12.179, 7.635], [2.901, 5.805, 6.457], [12.771, 12.849, 1.348], [8.857, 5.757, 6.218], [3.917, 6.555, 1.411], [0.864, 10.0, 5.713], [0.572, 3.293, 6.199], [6.008, 3.216, 0.761], [9.925, 13.332, 5.266], [1.948, 11.262, 9.026], [5.119, 12.707, 2.557], [10.382, 5.537, 3.067]], "Se": [[3.448, 12.792, 8.063], [2.916, 3.536, 5.194], [6.115, 10.85, 3.625], [9.559, 9.365, 11.744], [0.209, 12.262, 5.772], [13.606, 4.306, 4.144], [11.585, 10.207, 7.904], [7.564, 13.395, 5.326], [4.965, 8.649, 1.795], [12.533, 5.956, 2.194], [2.923, 10.581, 11.108], [0.612, 1.387, 7.766], [3.826, 1.624, 1.23], [1.307, 8.05, 13.936], [9.033, 3.837, 2.018], [12.395, 1.351, 5.594], [10.757, 11.366, 4.113], [5.296, 1.635, 6.937], [5.631, 9.641, 9.218], [13.899, 8.027, 10.692], [13.344, 8.564, 4.812], [5.431, 4.37, 12.707], [7.554, 12.923, 9.004], [7.805, 6.881, 13.599], [3.658, 6.994, 11.284], [3.964, 13.45, 4.527], [2.634, 9.851, 4.15], [14.094, 12.331, 9.687], [9.036, 7.556, 3.088], [1.588, 9.219, 7.858], [1.962, 6.684, 2.809], [6.604, 5.216, 5.6], [8.624, 1.624, 13.008], [11.947, 0.058, 11.985], [6.34, 10.437, 13.085], [1.736, 0.134, 12.264], [5.727, 1.263, 10.884], [4.297, 5.026, 8.531], [7.438, 9.242, 6.223], [14.109, 0.175, 2.702], [6.83, 0.078, 1.926], [0.655, 5.306, 7.689], [5.232, 4.887, 2.409], [1.576, 4.383, 13.399]]}}, "run_times": ["melt and quench on a learned NEP in LAMMPS, and an anneal on PET-MAD-S 1.6, 6 runs (97 to 103 atoms): 1,225 to 1,301 s each on 4 vCPUs (AMD EPYC).", "r²SCAN+rVV10 relaxation in VASP, 6 runs (97 to 103 atoms): 546 to 1,501 s each on 16 vCPUs (AMD EPYC, Intel Xeon).", "r²SCAN response to a field in VASP, 4 runs (97 to 103 atoms): 1,137 to 3,292 s each on 16 vCPUs (AMD EPYC, Intel Xeon).", "r²SCAN+rVV10 force constants in VASP, 4 runs (97 to 103 atoms): 464 to 657 s each on 16 vCPUs (AMD EPYC).", "r²SCAN+rVV10 elastic constants in VASP, 6 runs (97 to 103 atoms): 618 to 1,069 s each on 16 vCPUs (AMD EPYC, Intel Xeon).", "HSE06 levels in VASP, 4 runs (97 to 103 atoms): 196 to 247 s each on 16 vCPUs (AMD EPYC).", "r²SCAN optical spectrum in VASP, 4 runs (97 to 103 atoms): 357 to 620 s each on 16 vCPUs (AMD EPYC, Intel Xeon)."]}